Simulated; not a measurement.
{"material": "Fm-3m NbN(100) on Pm-3m Ni₃Si(100)", "family": "joints between two conductors", "design": {"substrate": "Ni3Si", "film": "NbN", "fit": 1}, "method": "One abrupt interface between two stoichiometric slabs in vacuum, at 0 K, with the film strained to the substrate. Indices are on the axes of each space group's standard setting. Each crystal was relaxed beforehand in r²SCAN+rVV10 in VASP. The learned potential PET-MAD ranked its faces and endings, and with D3 chose the arrangement, and but for magnetic metals and some other magnets set the film's thinning and inner displacements and each slab's far face, which DFT holds as they are. r²SCAN+rVV10 in our DFT code (PAW, 480 eV, dipole correction) relaxed up to 6 Å on each side of the interface, and the same atoms of each slab alone, for up to three pairs of endings. The values are those of the pair with the highest work of separation less the cost of its two cuts, which is the potential's less what the bare slabs gain in DFT.", "check_against_measurements": {"summary": "The works were compared with published values for 30 pairs. The 6 pairs of solid elements, whose values rest on estimated surface energies, were 0.27 J/m² off (root mean square), but the 24 of a metal on a carbide, nitride or boride, mostly measured as liquid drops and then raised by 28% (the median by which the solid metals' calculated surface energies exceed their liquids' measured surface tensions), were 1.3 J/m² too high on average, and their differences hardly beat predicting none (1.15 against 1.26 J/m²). The work functions of 41 faces, nearly all of elements, were 0.31 eV off, and 0.11 eV too low on average. Works between other compounds, and the distance, are unchecked. About a fifth of the library was added after this comparison: most of its magnets, ordered alloys and semimetals, every crystal of over 24 atoms, and those with Pr, Nd or a noble gas.", "properties": {"work of separation": {"bar": "missed, with an error in a change of 1.18 J/m², against a bar of 0.45 and 1.44 for predicting no change", "least_change_taken_as_resolved": "1.45 J/m²"}, "contact potential": {"bar": "missed, with an error in a change of 0.41 eV, against a bar of 0.30 and 0.82 for predicting no change", "least_change_taken_as_resolved": "0.45 eV"}}}, "warnings": ["Nothing tests how far the two crystals would react in time, or whether this interface could be grown. Other faces, endings or oxygen contents can give very different values."], "substrate": {"formula": "Ni3Si", "space_group": "Pm-3m", "lattice_lengths_A": [3.458, 3.458, 3.458], "face": "(100)", "cells_in_the_ending": 1, "outer_planes_before_relaxing": "Ni₂, NiSi at 1.7 Å", "on_the_relaxed_bare_face": "each element's outermost atom lies at a depth of 0.0 Å for Ni and 1.8 Å for Si", "bare_work_function_eV": 4.92}, "film": {"formula": "NbN", "space_group": "Fm-3m", "lattice_lengths_A": [4.404, 4.404, 4.404], "face": "(100)", "cells_in_the_ending": 1, "outer_planes_before_relaxing": "NbN, NbN at 2.2 Å", "on_the_relaxed_bare_face": "each element's outermost atom lies at a depth of 0.0 Å for N and 0.3 Å for Nb", "note": "The lattice lengths are the unstrained crystal's, and the bare levels the strained film's.", "bare_work_function_eV": 2.95}, "fit": "5 cells of NbN(100) on 4 of Ni₃Si(100), with [031] along [010], in 47.8 Å² and 124 atoms; the film is strained by −0.7% and −0.7% in the plane and +0.5% along its normal", "values": {"work_of_separation_J_per_m2": 3.34, "shortest_distance_across_A": 2.05, "contact_potential_eV": -1.98}, "standard_errors": {}, "definitions": {"work_of_separation_J_per_m2": "The energy to part the interface into two relaxed slabs, with the film still strained.", "shortest_distance_across_A": "The shortest distance between an atom of the substrate and one of the film.", "contact_potential_eV": "The film's work function less the substrate's, on the bare faces that join."}, "search": ["the learned potential PET-MAD, with D3's dispersion, relaxed 32 placings of 2 pairs of endings, and has a work of separation of 3.28 J/m² for this one", "Ni₃Si ends, before relaxing and in one cell of its face, in Ni₂, NiSi at 1.7 Å", "NbN ends, before relaxing and in one cell of its face, in NbN, NbN at 2.2 Å"], "other_endings": ["in the same DFT with Ni₃Si ending in NiSi, Ni₂ at 1.7 Å, which ranks 1.05 J/m² behind: contact potential −1.53 eV and work of separation 2.26 J/m², with a bare work function of 4.47 eV for Ni₃Si and N–Ni nearest across (its joined cell's furthest atom, of Ni, moved 0.48 Å)"], "bonding": "shortest distance across 2.05 Å (N–Ni, the film's atom first); contacts within 1.17 times their covalent radii and 0.7 Å of both atoms' shortest: N–Ni 8.4 per nm² at 2.05–2.06 Å, Nb–Ni 16.7 per nm² at 2.31–2.61 Å", "structure": {"cell_A": [[6.916, 0.0, 0.0], [0.0, 6.916, 0.0], [0.0, 0.0, 40.32]], "symbols": "Ni Si Ni Ni Ni Si Ni Ni Ni Si Ni Ni Ni Si Ni Ni Ni Si Ni Ni Ni Si Ni Ni Ni Si Ni Ni Ni Si Ni Ni Ni Si Ni Ni Ni Si Ni Ni Ni Si Ni Ni Ni Si Ni Ni Ni Si Ni Ni Ni Si Ni Ni Ni Si Ni Ni Ni Si Ni Ni Nb N Nb N Nb N Nb N Nb N Nb N Nb N Nb N Nb N Nb N Nb N Nb N Nb N Nb N Nb N Nb N Nb N Nb N Nb N Nb N Nb N Nb N Nb N Nb N Nb N Nb N Nb N Nb N Nb N Nb N", "substrate_atoms": 64, "positions_from_the_learned_potential_A": [[1.73, 1.73, 7.36], [0.0, 0.0, 7.49], [6.91, 1.73, 9.11], [1.73, 0.0, 9.11], [1.73, 1.73, 10.84], [0.0, 0.0, 10.85], [0.0, 1.73, 12.56], [1.73, 0.0, 12.56], [1.73, 1.73, 14.29], [0.0, 0.0, 14.29], [0.02, 1.7, 16.03], [1.75, 0.02, 16.03], [1.73, 1.73, 18.0], [0.12, 6.91, 17.66], [6.86, 2.24, 19.79], [1.23, 6.86, 19.79], [1.73, 5.19, 7.36], [0.0, 3.46, 7.49], [6.91, 5.19, 9.11], [1.73, 3.46, 9.11], [1.73, 5.19, 10.84], [0.0, 3.46, 10.85], [0.0, 5.19, 12.56], [1.73, 3.46, 12.56], [1.73, 5.19, 14.29], [0.0, 3.46, 14.29], [0.01, 5.19, 16.0], [1.7, 3.44, 16.03], [1.73, 5.19, 17.76], [6.91, 3.34, 17.66], [6.88, 4.87, 19.28], [2.24, 3.52, 19.78], [5.19, 1.73, 7.36], [3.46, 0.0, 7.49], [3.46, 1.73, 9.11], [5.19, 0.0, 9.11], [5.19, 1.73, 10.84], [3.46, 0.0, 10.85], [3.46, 1.73, 12.56], [5.19, 0.0, 12.56], [5.19, 1.73, 14.29], [3.46, 0.0, 14.29], [3.44, 1.75, 16.03], [5.18, 0.01, 16.0], [5.19, 1.73, 17.77], [3.46, 0.12, 17.66], [3.52, 1.22, 19.78], [5.51, 6.88, 19.28], [5.19, 5.19, 7.36], [3.46, 3.46, 7.49], [3.46, 5.19, 9.11], [5.19, 3.46, 9.11], [5.19, 5.19, 10.84], [3.46, 3.46, 10.85], [3.46, 5.19, 12.56], [5.19, 3.46, 12.56], [5.19, 5.19, 14.29], [3.46, 3.46, 14.29], [3.44, 5.18, 16.0], [5.19, 3.44, 16.0], [5.19, 5.19, 17.64], [3.34, 3.46, 17.66], [3.5, 5.51, 19.28], [4.87, 3.5, 19.28], [5.2, 5.19, 32.68], [5.9, 0.35, 32.96], [5.88, 0.35, 30.76], [5.19, 5.19, 30.56], [5.19, 5.19, 28.39], [5.88, 0.35, 28.39], [5.88, 0.41, 26.04], [5.18, 5.21, 26.31], [5.18, 5.17, 24.07], [5.9, 0.33, 23.79], [5.9, 0.3, 21.54], [5.19, 5.19, 21.96], [6.59, 2.42, 32.68], [0.36, 4.5, 32.96], [0.35, 4.5, 30.76], [6.57, 2.42, 30.56], [6.57, 2.42, 28.39], [0.35, 4.5, 28.39], [0.38, 4.52, 26.04], [6.61, 2.46, 26.28], [6.54, 2.42, 24.06], [0.34, 4.48, 23.78], [0.3, 4.47, 21.53], [6.55, 2.4, 21.81], [2.44, 3.8, 32.68], [3.13, 5.88, 32.96], [3.12, 5.88, 30.76], [2.42, 3.8, 30.56], [2.42, 3.81, 28.39], [3.12, 5.88, 28.39], [3.06, 5.88, 26.04], [2.44, 3.76, 26.28], [2.42, 3.84, 24.07], [3.13, 5.9, 23.78], [3.17, 5.91, 21.53], [2.4, 3.83, 21.8], [3.82, 1.04, 32.68], [4.51, 3.11, 32.96], [4.5, 3.11, 30.76], [3.81, 1.04, 30.56], [3.81, 1.04, 28.39], [4.5, 3.12, 28.39], [4.53, 3.09, 26.04], [3.79, 1.02, 26.28], [3.83, 1.05, 24.07], [4.47, 3.12, 23.78], [4.47, 3.16, 21.53], [3.83, 1.06, 21.8], [1.05, 6.57, 32.68], [1.75, 1.73, 32.96], [1.73, 1.73, 30.76], [1.04, 6.57, 30.56], [1.04, 6.57, 28.39], [1.73, 1.73, 28.39], [1.72, 1.7, 26.02], [1.0, 6.59, 26.28], [1.06, 6.55, 24.06], [1.73, 1.74, 23.78], [1.73, 1.73, 21.59], [1.06, 6.55, 21.8]], "relaxed_positions_A": [[1.73, 1.73, 7.36], [0.0, 0.0, 7.49], [6.91, 1.73, 9.11], [1.73, 0.0, 9.11], [1.73, 1.73, 10.84], [0.0, 0.0, 10.85], [0.0, 1.73, 12.56], [1.73, 0.0, 12.56], [1.73, 1.73, 14.29], [0.0, 0.0, 14.29], [0.02, 1.69, 16.04], [1.77, 0.02, 16.04], [1.73, 1.73, 18.02], [0.11, 6.9, 17.66], [6.83, 2.24, 19.82], [1.22, 6.84, 19.82], [1.73, 5.19, 7.36], [0.0, 3.46, 7.49], [6.91, 5.19, 9.11], [1.73, 3.46, 9.11], [1.73, 5.19, 10.84], [0.0, 3.46, 10.85], [0.0, 5.19, 12.56], [1.73, 3.46, 12.56], [1.73, 5.19, 14.29], [0.0, 3.46, 14.29], [0.02, 5.2, 16.01], [1.69, 3.44, 16.04], [1.73, 5.19, 17.8], [6.9, 3.35, 17.66], [6.88, 4.83, 19.31], [2.23, 3.54, 19.82], [5.19, 1.73, 7.36], [3.46, 0.0, 7.49], [3.46, 1.73, 9.11], [5.19, 0.0, 9.11], [5.19, 1.73, 10.84], [3.46, 0.0, 10.85], [3.46, 1.73, 12.56], [5.19, 0.0, 12.56], [5.19, 1.73, 14.29], [3.46, 0.0, 14.29], [3.44, 1.77, 16.04], [5.18, 0.02, 16.01], [5.19, 1.73, 17.8], [3.47, 0.11, 17.66], [3.54, 1.23, 19.82], [5.55, 6.88, 19.31], [5.19, 5.19, 7.36], [3.46, 3.46, 7.49], [3.46, 5.19, 9.11], [5.19, 3.46, 9.11], [5.19, 5.19, 10.84], [3.46, 3.46, 10.85], [3.46, 5.19, 12.56], [5.19, 3.46, 12.56], [5.19, 5.19, 14.29], [3.46, 3.46, 14.29], [3.44, 5.18, 16.01], [5.2, 3.44, 16.01], [5.19, 5.19, 17.66], [3.35, 3.47, 17.66], [3.49, 5.55, 19.31], [4.83, 3.49, 19.31], [5.2, 5.19, 32.75], [5.89, 0.35, 33.03], [5.88, 0.35, 30.82], [5.19, 5.19, 30.62], [5.19, 5.19, 28.46], [5.88, 0.35, 28.46], [5.81, 0.51, 26.21], [5.19, 5.19, 26.31], [5.19, 5.19, 24.14], [5.89, 0.32, 23.92], [5.88, 0.31, 21.57], [5.19, 5.19, 22.01], [6.58, 2.42, 32.75], [0.36, 4.5, 33.03], [0.35, 4.5, 30.82], [6.57, 2.42, 30.62], [6.57, 2.42, 28.46], [0.35, 4.5, 28.46], [0.51, 4.57, 26.21], [6.72, 2.52, 26.34], [6.54, 2.37, 24.13], [0.31, 4.49, 23.93], [0.31, 4.5, 21.57], [6.55, 2.41, 21.85], [2.43, 3.8, 32.75], [3.13, 5.88, 33.03], [3.12, 5.88, 30.82], [2.42, 3.8, 30.62], [2.42, 3.81, 28.46], [3.11, 5.88, 28.46], [2.95, 5.8, 26.22], [2.53, 3.66, 26.34], [2.37, 3.84, 24.13], [3.14, 5.9, 23.92], [3.15, 5.88, 21.57], [2.41, 3.83, 21.85], [3.82, 1.04, 32.75], [4.51, 3.11, 33.03], [4.5, 3.11, 30.82], [3.81, 1.04, 30.62], [3.8, 1.04, 28.46], [4.5, 3.12, 28.46], [4.58, 2.95, 26.23], [3.67, 0.93, 26.34], [3.83, 1.09, 24.13], [4.48, 3.14, 23.93], [4.49, 3.15, 21.57], [3.82, 1.05, 21.85], [1.05, 6.57, 32.75], [1.74, 1.73, 33.03], [1.73, 1.73, 30.82], [1.04, 6.57, 30.62], [1.04, 6.57, 28.46], [1.73, 1.73, 28.46], [1.74, 1.72, 25.96], [0.93, 6.71, 26.34], [1.09, 6.55, 24.13], [1.73, 1.74, 23.79], [1.73, 1.73, 21.63], [1.05, 6.55, 21.85]], "largest_force_eV_per_A": 0.056}, "run_times": ["structure search with the learned potential PET-MAD and D3 (124 atoms): 206 s on 16 vCPUs (Intel Xeon).", "r²SCAN+rVV10 relaxation of a slab in our DFT code, 5 runs (60 to 124 atoms): 44 to 476 s each on 16 vCPUs (AMD EPYC).", "r²SCAN+rVV10 single point of a slab in our DFT code, 5 runs (60 to 124 atoms): 54 to 453 s each on 16 vCPUs (AMD EPYC, Intel Xeon)."]}